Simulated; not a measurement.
{"formula": "MnGeON", "space_group": "P4/nmm", "property": "vacancy", "of": {"defect": "N vacancy", "charge": 0}, "method": {"name": "r²SCAN+rVV10 supercell, relaxed in a fixed cell", "program": "dft", "known_error": "In 25 pure metals the vacancy's energy was 0.3 eV from the measured one on average and up to 1.1 eV off; no alloy or metallic compound was checked, and of magnetic compounds only two oxides, whose O vacancies were 0.3 and 0.9 eV too high."}, "notes": ["It is in an antiferromagnetic supercell of 64 atoms that repeats every 10.3 Å.", "In the compound the chemical potential of N is at most its element's, and wherever it is lower, the vacancy costs less by as much.", "The remaining notes are on the crystal's structure and ground state.", "r²SCAN+rVV10 can give a metal moments that are too large, or that the real one lacks, and can choose the wrong order."], "caution": "Some of these results are doubtful; see the notes after them.", "values": {"formation_energy_with_its_atom_put_in_its_element_eV": 2.12, "the_same_with_no_atom_moved_eV": 2.21, "element_as": "N₂ molecules", "change_of_net_moment_muB": 0.0}, "structure": {"origin_choice": 2, "cell": {"a": 3.658, "c": 8.146}, "sites": [["Mn", "2a", 0.75, 0.25, 0], ["Ge", "2c", 0.25, 0.25, 0.3772], ["O", "2b", 0.75, 0.25, 0.5], ["N", "2c", 0.25, 0.25, 0.9292]], "relaxed_in": "r²SCAN+rVV10", "starting_structure": "a calculated one from the Open Quantum Materials Database"}, "ground_state": {"method": "r²SCAN+rVV10", "program": "dft", "energy_above_hull_meV_per_atom": 349, "magnetic_order": "antiferromagnetic"}, "notes_on_the_results": {"notes": ["Another defect let the crystal relax to a form that is 36 meV per atom lower, so the crystal is unstable at 0 K, and these numbers are for the undistorted form.", "Relaxing moves the nearest atoms: 4 Mn by 0.05 Å outwards.", "The defect shifts the Fermi level of so small a cell, so the energy can lie 0.5 eV above a lone defect's.", "A learned potential (PET-OMat) finds the crystal itself ready to distort, which may be its own error, so DFT started from the undistorted crystal. Other minima weren't looked for, and one may be lower.", "The remaining notes are on the crystal's structure and ground state.", "Another structure of this formula, one from OQMD in space group Pmc2_1, lies 8 meV per atom below the crystal.", "The ground state's bands, in r²SCAN+rVV10, touch or overlap only slightly, and that functional can close a real gap."]}, "run_times": {"this_property": ["The learned potential PET-OMat, relaxations of a supercell with a vacancy (63 atoms, 1 defect position): 65 s on 16 vCPUs (AMD EPYC).", "r²SCAN+rVV10 relaxation in a fixed cell, 2 runs (16 k-points, spin-polarised): 51 s (64 atoms, 5 steps) and 2.1 min (63 atoms, 6 steps) on 16 vCPUs (AMD EPYC).", "r²SCAN+rVV10 single point, 3 runs (spin-polarised): from 15 s (8 atoms, 1,600 k-points) to 4.6 min (63 atoms, 200 k-points) on 16 vCPUs, summing to 5.3 min.", "r²SCAN+rVV10 single point (8 atoms, 128 k-points, spin-polarised): 11 s on 4 vCPUs (AMD EPYC).", "Together these used 2.5 vCPU-hours.", "Its runs, timed or not, include those on the perfect crystal, but not any shared ones behind its element's energy."]}}